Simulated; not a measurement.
{"subject": "A step of wet etching: the Si–Ge bond of SiH(GeH₃)₂–GeH₃, attacked in water by HF₂⁻ with NH₄⁺, with 3 further water molecules", "context": "The cluster is a free molecule that stands for one site of SiGe, with no lattice to hold it. The etchant is met in buffered HF. Clusters and etchants are crossed systematically, so this needn't be a workable etch, and one step's rate isn't a film's etch rate.", "cluster_smiles": "[GeH3][SiH:1]([GeH3])[GeH3:2]", "etchant_smiles": "[F-:3].F.[NH4+]", "numbered_atoms": "1 is the centre, 2 leaves it, and 3 or an atom like it attacks. Protons on N, O, S and halogens are free to move, so the names are of the starting forms.", "total_charge": 0, "method": {"search": "A learned potential (OrbMol-v2), with a correction for the solvent that we fitted to DFT, searched at random for the complexes, intermediates and saddles, with protons passing directly or by way of the other molecules. It kept only paths on which the named etchant breaks the named bond, though a water may bind the centre too, and which leave the cluster's other bonds whole. So an attack by another of the molecules, on another bond or on a capping group may be faster. Most of that search ran on a quicker network that we taught to copy the potential, which then refined the lowest. All structures are closed shells, so no path by way of radicals, or of the solid's own electrons and holes, was searched.", "structures_and_vibrations": "B3LYP-D4 in PySCF, in a C-PCM continuum of water with SMD's radii (but at least 2 Å for metals), then converged the lowest candidates, followed each saddle downhill to both its ends by relaxations in short steps, and gave the vibrations, by differences of its forces. Its basis is def2-SVP on H to F, and def2-TZVP on heavier atoms without the main groups' f functions, with diffuse functions on N, chalcogens and halogens. Every structure, vibration and energy here is from DFT or beyond. ", "energies": "Final energies are single points by PySCF, in the def2-TZVPD basis with density fitting, in SMD's continuum of water at 25 °C, with SMD18's radii for Br and I and at least 2 Å for each metal. Elements past Kr have def2's scalar-relativistic core potentials, and there is no other relativity, no spin–orbit coupling and no counterpoise correction. The second continuum is C-PCM, with 1.2 times the van der Waals radii (1.32 Å for H, and at least 2.4 Å for metals) and no surface tensions. The values in a vacuum are on the same structures. There most ions with two or more negative charges don't bind their last electrons, which only the basis holds in. CCSD(T) is a composite estimate of its basis limit in a vacuum, with ωB97M-V's solvation energy added: Hartree–Fock in quadruple zeta, MP2's correlation extrapolated from triple and quadruple zeta (both by PySCF), and Psi4's DLPNO-CCSD(T) less its local MP2 in triple zeta, with its normal cut-offs, but for a tight one on pairs and looser ones on triples. The bases are jun-cc-pV(n+d)Z for H, B to F and Al to Cl, cc-pwCVnZ for the d block, and aug-cc-pwCVnZ less its highest diffuse shell for the heavier p block, with core potentials from Cu on. The d block's outer cores and the heavier p block's d shells are correlated, and other cores are frozen. On 14 small reactions of ours, the local approximation was 0.014 eV (0.6% of their mean size) from canonical CCSD(T) on average, and at most 0.04 eV (3%), and bound every complex a little too weakly.", "charges_and_bond_orders": "Charges, Wiberg's bond orders (both in intrinsic atomic orbitals) and frontier levels are ωB97M-V's in SMD. Atoms are numbered by their lines in that point's own structure, and angles are in degrees.", "free_energies": "A free energy adds to each method's energy the zero-point and thermal terms of a rigid rotor and harmonic oscillator, with Grimme's free-rotor entropy for soft modes, at 1 mol/L. Each state is the lowest arrangement that was found for it, with no symmetry number or entropy of conformers, so values are for one bond. Changes of conformer and of hydrogen bonds, the moves of protons away from an intermediate's centre or within the reactants' and products' complexes, and a metal's uptake of water are all taken to be fast.", "barriers_and_rates": "The barrier is the largest rise in free energy along the path, from the separate reactants, their complex, or any intermediate that is reached before that rise's top. B3LYP-D4, with estimated thermal terms, judges which minima off the path are so reached. But where such a minimum seemed deep enough to raise the barrier, and its way in lay within about 30 kJ/mol of that top, ωB97M-V at 25 °C settles it for all methods. Every method's barrier is along the path that is lowest by ωB97M-V, which needn't be its own lowest. Rates are Eyring's, with no tunnelling or recrossing. The continuum is that of pure water at 25 °C at every temperature, which is a rough stand-in for a hot or concentrated bath, and its own entropy is counted in the energy. Bringing molecules together costs a gas's entropy here, so a barrier from the separate reactants probably grows too fast with temperature, by roughly 15 kJ/mol in 100 K, and these rates give no reliable activation energy."}, "known_errors": "These calculations missed their check against measurements, in every method. On 31 measured rates of molecules in water, ωB97M-V's barriers are 13 kJ/mol (17%) off on average, which is over a hundredfold in rate. It orders 49 of 53 clearly different pairs of molecules' rates rightly, but its differences are about as far off as the measured ones are large. Against 19 etch rates of Si, Ge and their compounds, each taken as one site's barrier, it's 27 kJ/mol (30%) off, and orders only 16 of 21 clear pairs rightly, so it doesn't predict selectivities. Its 22 activation energies are 30 kJ/mol (51%) too low on average. No molecule tested an oxidation, fluoride's attack on Si, or any bond of Si or Ge but Si–O, and nothing tested HfO₂, ZrO₂, a low-k film or any III–V compound but AlN. For bonds of Ge, ωB97M-V rightly makes SiGe slower than Si in TMAH, but with a barrier 40 kJ/mol (46%) too high. That of Ge in H₂O₂ is 57 (83%) too high, which wrongly makes it slower than Si there, though it really etches far faster. In our own tests, three new searches in place of the one, with an earlier and less thorough way of following them up, moved 102 barriers by 4 kJ/mol (6%) on average, 13 of them by over 10, and by at most 26. Converging and vibrating the structures again in a triple-zeta basis on every atom moved 21 smaller cases' barriers by 1.2 kJ/mol (1.4%) on average, and by at most 4. The forces leave out the grid's response. Adding it, on a finer grid, moved 34 structures' free energies by 0.3 kJ/mol on average (0.4% of a typical barrier), and by at most 3.", "separate_reactants": {"about": "The zero of every level is the cluster alone at 1 mol/L, and the etchant together with its waters at 1 mol/L, each in the continuum. That leaves out the coming together of HF₂⁻ and NH₄⁺ from a dilute bath, whose free energy is +11 kJ/mol by ωB97M-V at 1 mol/L, from three waters round each.", "cluster": {"centre": "Si2", "centre's_charge": 0.14, "centre's_neighbours": [{"atoms": "Si2–Ge4", "group": "GeH₃, which leaves", "length_ang": 2.39, "bond_order": 0.99, "charge": 0.24}, {"atoms": "Si2–Ge1", "group": "GeH₃", "length_ang": 2.39, "bond_order": 0.99, "charge": 0.24, "angle_from_the_leaving_atom": 110}, {"atoms": "Si2–Ge3", "group": "GeH₃", "length_ang": 2.391, "bond_order": 0.99, "charge": 0.24, "angle_from_the_leaving_atom": 110}, {"atoms": "Si2–H8", "group": "H", "length_ang": 1.49, "bond_order": 0.96, "charge": -0.1, "angle_from_the_leaving_atom": 109}], "highest_filled_eV": -9.488, "lowest_empty_eV": 1.269}, "etchant_with_its_waters": {"molecules": "HF₂⁻ + NH₄⁺ + 3 H₂O", "highest_filled_eV": -11.541}}, "mechanism": "associative: the centre takes a new group, and the bond breaks afterwards", "lowest_path_found": [{"point": "the reactants' complex", "molecules": "Ge₃SiH₁₀ + HF₂⁻ + NH₄⁺ + 3 H₂O", "free_energy_at_25_C_kJ_per_mol": {"ωB97M-V": 24.4, "PBE0-D3(BJ)": 24.1, "r²SCAN-D4": 25.1, "LC-ωPBE-D3(BJ)": 21.7, "ωB97M-V in C-PCM": 40.3}, "energy_without_thermal_terms_by_ωB97M-V_kJ_per_mol": -31.9, "centre": "Si2", "centre's_charge": 0.12, "centre's_neighbours": [{"atoms": "Si2–Ge4", "group": "GeH₃, which leaves", "length_ang": 2.391, "bond_order": 0.99, "charge": 0.24}, {"atoms": "Si2–Ge1", "group": "GeH₃", "length_ang": 2.388, "bond_order": 0.99, "charge": 0.24, "angle_from_the_leaving_atom": 110}, {"atoms": "Si2–Ge3", "group": "GeH₃", "length_ang": 2.389, "bond_order": 0.99, "charge": 0.25, "angle_from_the_leaving_atom": 109}, {"atoms": "Si2–H14", "group": "H", "length_ang": 1.483, "bond_order": 0.95, "charge": -0.11, "angle_from_the_leaving_atom": 109}]}, {"point": "saddle 1", "what": "Between the two ends of its descents, Si2–F5 forms, H21 moves from O8 to F6 and H26 moves from F5 to O8.", "unstable_mode_per_cm": "80i", "that_mode_mostly_changes": ["Si2–F5", "F5–H26", "F6–H21"], "free_energy_at_25_C_kJ_per_mol": {"ωB97M-V": 75.8, "PBE0-D3(BJ)": 76.1, "r²SCAN-D4": 72.4, "LC-ωPBE-D3(BJ)": 79.7, "ωB97M-V in C-PCM": 79.3}, "energy_without_thermal_terms_by_ωB97M-V_kJ_per_mol": 17.9, "centre": "Si2", "centre's_charge": 0.4, "centre's_neighbours": [{"atoms": "Si2–Ge4", "group": "GeH₃, which leaves", "length_ang": 2.49, "bond_order": 0.82, "charge": 0.06}, {"atoms": "Si2–Ge1", "group": "GeH₃", "length_ang": 2.39, "bond_order": 0.97, "charge": 0.2, "angle_from_the_leaving_atom": 94}, {"atoms": "Si2–Ge3", "group": "GeH₃", "length_ang": 2.39, "bond_order": 0.96, "charge": 0.23, "angle_from_the_leaving_atom": 98}, {"atoms": "Si2–F5", "group": "F", "length_ang": 2.025, "bond_order": 0.22, "charge": -0.68, "hydrogen_bonds_accepted": 1, "angle_from_the_leaving_atom": 176}, {"atoms": "Si2–H14", "group": "H", "length_ang": 1.484, "bond_order": 0.92, "charge": -0.14, "angle_from_the_leaving_atom": 92}], "other_changing_bonds": [{"atoms": "F5–H26", "length_ang": 1.503, "bond_order": 0.16}, {"atoms": "F6–H21", "length_ang": 1.205, "bond_order": 0.35}, {"atoms": "O8–H21", "length_ang": 1.148, "bond_order": 0.48}]}, {"point": "intermediate 1", "what": "an adduct", "molecules": "Ge₃SiH₁₀F⁻ + HF + NH₄⁺ + 3 H₂O", "free_energy_at_25_C_kJ_per_mol": {"ωB97M-V": 67.0, "PBE0-D3(BJ)": 67.9, "r²SCAN-D4": 64.6, "LC-ωPBE-D3(BJ)": 74.9, "ωB97M-V in C-PCM": 68.4}, "energy_without_thermal_terms_by_ωB97M-V_kJ_per_mol": 11.3, "centre": "Si2", "centre's_charge": 0.48, "centre's_neighbours": [{"atoms": "Si2–Ge4", "group": "GeH₃, which leaves", "length_ang": 2.552, "bond_order": 0.74, "charge": 0.0}, {"atoms": "Si2–Ge1", "group": "GeH₃", "length_ang": 2.392, "bond_order": 0.96, "charge": 0.2, "angle_from_the_leaving_atom": 92}, {"atoms": "Si2–Ge3", "group": "GeH₃", "length_ang": 2.395, "bond_order": 0.95, "charge": 0.18, "angle_from_the_leaving_atom": 91}, {"atoms": "Si2–F5", "group": "F", "length_ang": 1.871, "bond_order": 0.3, "charge": -0.66, "hydrogen_bonds_accepted": 1, "angle_from_the_leaving_atom": 175}, {"atoms": "Si2–H14", "group": "H", "length_ang": 1.487, "bond_order": 0.9, "charge": -0.16, "angle_from_the_leaving_atom": 88}]}, {"point": "held point 1", "what": "No lower saddle was found for this part, in which Si2–Ge4 breaks and H21 moves from O8 to F6. In its place this is the structure relaxed with Si2–Ge4 held apart, from which DFT falls to the bonded side when it's let go.", "force_left_on_that_bond_eV_per_ang": 0.11, "free_energy_at_25_C_kJ_per_mol": {"ωB97M-V": 88.7, "PBE0-D3(BJ)": 96.9, "r²SCAN-D4": 93.0, "LC-ωPBE-D3(BJ)": 107.1, "ωB97M-V in C-PCM": 99.4}, "energy_without_thermal_terms_by_ωB97M-V_kJ_per_mol": 43.2, "note": "By ωB97M-V, with the thermal terms, it lies under a neighbouring minimum, and so is no barrier from that side.", "centre": "Si2", "centre's_charge": 0.76, "centre's_neighbours": [{"atoms": "Si2–Ge4", "group": "GeH₃, which leaves", "length_ang": 3.906, "bond_order": 0.06, "charge": -0.4}, {"atoms": "Si2–Ge1", "group": "GeH₃", "length_ang": 2.397, "bond_order": 0.97, "charge": 0.22, "angle_from_the_leaving_atom": 78}, {"atoms": "Si2–Ge3", "group": "GeH₃", "length_ang": 2.394, "bond_order": 0.97, "charge": 0.21, "angle_from_the_leaving_atom": 75}, {"atoms": "Si2–F5", "group": "F", "length_ang": 1.666, "bond_order": 0.57, "charge": -0.59, "hydrogen_bonds_accepted": 1, "angle_from_the_leaving_atom": 174}, {"atoms": "Si2–H14", "group": "H", "length_ang": 1.475, "bond_order": 0.92, "charge": -0.15, "angle_from_the_leaving_atom": 72}], "other_imaginary_modes_counted_as_real_per_cm": ["10i"]}, {"point": "intermediate 2", "what": "an intermediate with the bond broken and a new group on the centre", "molecules": "Ge₂SiH₇F + GeH₃⁻ + HF + NH₄⁺ + 3 H₂O", "free_energy_at_25_C_kJ_per_mol": {"ωB97M-V": 95.1, "PBE0-D3(BJ)": 100.7, "r²SCAN-D4": 98.2, "LC-ωPBE-D3(BJ)": 117.3, "ωB97M-V in C-PCM": 98.6}, "energy_without_thermal_terms_by_ωB97M-V_kJ_per_mol": 38.7, "centre": "Si2", "centre's_charge": 0.72, "centre's_neighbours": [{"atoms": "Si2–Ge4", "group": "GeH₃, which leaves", "length_ang": 3.536, "bond_order": 0.07, "charge": -0.3}, {"atoms": "Si2–Ge1", "group": "GeH₃", "length_ang": 2.392, "bond_order": 0.97, "charge": 0.23, "angle_from_the_leaving_atom": 91}, {"atoms": "Si2–Ge3", "group": "GeH₃", "length_ang": 2.392, "bond_order": 0.97, "charge": 0.21, "angle_from_the_leaving_atom": 81}, {"atoms": "Si2–F5", "group": "F", "length_ang": 1.697, "bond_order": 0.51, "charge": -0.6, "hydrogen_bonds_accepted": 1, "angle_from_the_leaving_atom": 161}, {"atoms": "Si2–H14", "group": "H", "length_ang": 1.477, "bond_order": 0.92, "charge": -0.14, "angle_from_the_leaving_atom": 63}]}, {"point": "saddle 2", "what": "Between the two ends of its descents, H31 moves from O10 to Ge4.", "unstable_mode_per_cm": "873i", "that_mode_mostly_changes": ["O10–H31", "Ge4–H31"], "free_energy_at_25_C_kJ_per_mol": {"ωB97M-V": 95.8, "PBE0-D3(BJ)": 104.3, "r²SCAN-D4": 91.5, "LC-ωPBE-D3(BJ)": 110.9, "ωB97M-V in C-PCM": 100.1}, "energy_without_thermal_terms_by_ωB97M-V_kJ_per_mol": 46.5, "centre": "Si2", "centre's_charge": 0.79, "centre's_neighbours": [{"atoms": "Si2–Ge4", "group": "GeH₃, which leaves", "length_ang": 4.057, "bond_order": 0, "charge": -0.18}, {"atoms": "Si2–Ge1", "group": "GeH₃", "length_ang": 2.393, "bond_order": 0.96, "charge": 0.21, "angle_from_the_leaving_atom": 156}, {"atoms": "Si2–Ge3", "group": "GeH₃", "length_ang": 2.391, "bond_order": 0.97, "charge": 0.21, "angle_from_the_leaving_atom": 77}, {"atoms": "Si2–F5", "group": "F", "length_ang": 1.665, "bond_order": 0.56, "charge": -0.61, "hydrogen_bonds_accepted": 0, "angle_from_the_leaving_atom": 90}, {"atoms": "Si2–H14", "group": "H", "length_ang": 1.477, "bond_order": 0.92, "charge": -0.15, "angle_from_the_leaving_atom": 45}], "other_changing_bonds": [{"atoms": "Ge4–H31", "length_ang": 1.922, "bond_order": 0.47}, {"atoms": "O10–H31", "length_ang": 1.186, "bond_order": 0.44}]}, {"point": "the products' complex", "molecules": "Ge₂SiH₇F₂⁻ + GeH₄ + NH₄⁺ + 3 H₂O", "free_energy_at_25_C_kJ_per_mol": {"ωB97M-V": -36.8, "PBE0-D3(BJ)": -8.4, "r²SCAN-D4": -19.3, "LC-ωPBE-D3(BJ)": -24.5, "ωB97M-V in C-PCM": -29.7}, "energy_without_thermal_terms_by_ωB97M-V_kJ_per_mol": -88.8, "centre": "Si2", "centre's_charge": 0.87, "centre's_neighbours": [{"atoms": "Si2–Ge4", "group": "GeH₄, which leaves", "length_ang": 4.71, "bond_order": 0, "charge": 0.39}, {"atoms": "Si2–Ge1", "group": "GeH₃", "length_ang": 2.398, "bond_order": 0.94, "charge": 0.17}, {"atoms": "Si2–Ge3", "group": "GeH₃", "length_ang": 2.397, "bond_order": 0.94, "charge": 0.17}, {"atoms": "Si2–F5", "group": "F", "length_ang": 1.74, "bond_order": 0.45, "charge": -0.67, "hydrogen_bonds_accepted": 0}, {"atoms": "Si2–F6", "group": "F", "length_ang": 1.934, "bond_order": 0.31, "charge": -0.63, "hydrogen_bonds_accepted": 2}, {"atoms": "Si2–H14", "group": "H", "length_ang": 1.485, "bond_order": 0.91, "charge": -0.17}]}], "barrier": {"at_25_C_kJ_per_mol": {"ωB97M-V": 95.8, "PBE0-D3(BJ)": 104.3, "r²SCAN-D4": 98.2, "LC-ωPBE-D3(BJ)": 117.3, "ωB97M-V in C-PCM": 100.1}, "range_over_the_methods_kJ_per_mol": 21.5, "that_range_as_percent_of_ωB97M-V's_barrier": 22, "by_ωB97M-V_it_runs": "from the separate reactants to saddle 2", "its_parts_by_ωB97M-V_kJ_per_mol": {"energy_in_a_vacuum": 72.2, "the_continuum": -25.6, "zero_point_energy": -4.2, "thermal_enthalpy": 0.6, "minus_T_times_entropy": 52.9}, "the_same_rise_by_the_structures'_B3LYP-D4_kJ_per_mol": 109.4}, "rates": [{"celsius": 25, "barrier_by_ωB97M-V_kJ_per_mol": 95.8, "log10_of_the_rate_per_second_with_1_mol_per_L_of_etchant_with_its_parts_together": {"ωB97M-V": -4.0, "PBE0-D3(BJ)": -5.5, "r²SCAN-D4": -4.4, "LC-ωPBE-D3(BJ)": -7.7, "ωB97M-V in C-PCM": -4.7}}, {"celsius": 80, "barrier_by_ωB97M-V_kJ_per_mol": 106.1, "log10_of_the_rate_per_second_with_1_mol_per_L_of_etchant_with_its_parts_together": {"ωB97M-V": -2.8, "PBE0-D3(BJ)": -4.1, "r²SCAN-D4": -3.1, "LC-ωPBE-D3(BJ)": -5.9, "ωB97M-V in C-PCM": -3.5}}], "another_path": {"mechanism": "associative: the centre takes a new group, and the bond breaks afterwards", "points": ["the reactants' complex", "saddle 1", "intermediate 1", {"point": "saddle 3", "what": "Between the two ends of its descents, Si2–Ge4 breaks and H31 moves from O10 to Ge4.", "unstable_mode_per_cm": "961i", "that_mode_mostly_changes": ["O10–H31", "Ge4–H31"], "free_energy_at_25_C_kJ_per_mol": {"ωB97M-V": 101.1, "PBE0-D3(BJ)": 110.1, "r²SCAN-D4": 94.1, "LC-ωPBE-D3(BJ)": 115.2, "ωB97M-V in C-PCM": 105.3}, "energy_without_thermal_terms_by_ωB97M-V_kJ_per_mol": 58.8, "centre": "Si2", "centre's_charge": 0.8, "centre's_neighbours": [{"atoms": "Si2–Ge4", "group": "GeH₃, which leaves", "length_ang": 3.902, "bond_order": 0, "charge": -0.19}, {"atoms": "Si2–Ge1", "group": "GeH₃", "length_ang": 2.393, "bond_order": 0.97, "charge": 0.21, "angle_from_the_leaving_atom": 86}, {"atoms": "Si2–Ge3", "group": "GeH₃", "length_ang": 2.393, "bond_order": 0.97, "charge": 0.21, "angle_from_the_leaving_atom": 86}, {"atoms": "Si2–F5", "group": "F", "length_ang": 1.655, "bond_order": 0.59, "charge": -0.6, "hydrogen_bonds_accepted": 0, "angle_from_the_leaving_atom": 157}, {"atoms": "Si2–H14", "group": "H", "length_ang": 1.484, "bond_order": 0.92, "charge": -0.15, "angle_from_the_leaving_atom": 53}], "other_changing_bonds": [{"atoms": "Ge4–H31", "length_ang": 1.912, "bond_order": 0.49}, {"atoms": "O10–H31", "length_ang": 1.196, "bond_order": 0.43}]}, "the products' complex"], "barrier_at_25_C_kJ_per_mol": {"ωB97M-V": 101.1, "PBE0-D3(BJ)": 110.1, "r²SCAN-D4": 94.1, "LC-ωPBE-D3(BJ)": 115.2, "ωB97M-V in C-PCM": 105.3}}, "net_reaction": {"about": "That bond's reaction with the neutral reagent, between separate molecules in the continuum with no explicit water, each at 1 mol/L but for water, which is pure. Against eight measured equilibria, ωB97M-V's net reactions are 28 kJ/mol (109%) too favourable for the four in which HF replaces a borate's OH, and 6 (47%) off on average for the rest. Against the NBS tables (Wagman et al., J. Phys. Chem. Ref. Data 11, Suppl. 2, 1982), ωB97M-V in SMD hydrates a lone HF 14 kJ/mol (43%) too weakly, and a water 4 kJ/mol (16%) too strongly, which by itself makes the side with HF too high.", "smiles": "F + [GeH3][SiH]([GeH3])[GeH3] >> F[SiH]([GeH3])[GeH3] + [GeH4]", "free_energy_at_25_C_kJ_per_mol": {"ωB97M-V": -82.4, "PBE0-D3(BJ)": -62.7, "r²SCAN-D4": -78.5, "LC-ωPBE-D3(BJ)": -71.2, "CCSD(T)": -75.9, "ωB97M-V in C-PCM": -81.9}, "energy_without_thermal_terms_by_ωB97M-V_kJ_per_mol": -71.8}, "other_saddles_or_held_points": {"about": "These are the structures' own B3LYP-D4 energies, with no thermal terms, above the reactants' complex. None is on the paths above.", "list": [{"between": ["the reactants' complex", "intermediate 2"], "is_a_saddle": true, "energy_kJ_per_mol": 102.5, "changing_bonds_ang": ["Si–Ge 3.02"]}]}, "starts_in_the_search": 9681, "series": ["Si–GeH₃, with H or GeH₃ on the centre, in which what changes is the number of GeH₃ groups on the centre", "SiH–GeH₃, with SiH₃ or GeH₃ on the centre, in which what changes is the number of GeH₃ groups on the centre", "MH with three M′H₃ groups, one of which leaves, in which what changes is the elements M and M′", "SiH(GeH₃)₂–GeH₃ with each etchant"], "structures_ang": {"the separate cluster": ["Ge -1.909 -0.690 0.993", "Si -0.333 0.466 -0.381", "Ge 1.278 1.575 0.994", "Ge 0.770 -1.084 -1.828", "H -2.629 0.277 1.957", "H -1.181 -1.755 1.840", "H -2.979 -1.405 0.141", "H -1.051 1.481 -1.202", "H 0.602 2.580 1.951", "H 2.040 0.540 1.848", "H 2.310 2.343 0.141", "H 1.814 -0.373 -2.716", "H 1.503 -2.151 -0.988", "H -0.236 -1.806 -2.750"], "the reactants' complex": ["Ge 0.702 -0.284 3.186", "Si -0.393 0.586 1.251", "Ge -0.734 2.945 1.405", "Ge -2.498 -0.502 0.937", "F 2.359 -0.158 -2.188", "F 1.625 2.029 -2.113", "N -0.196 -1.158 -2.428", "O -1.082 1.586 -2.362", "O 0.166 -2.964 -0.260", "O 2.629 -1.747 -0.049", "H -0.118 0.008 4.461", "H 2.102 0.342 3.363", "H 0.873 -1.813 3.067", "H 0.470 0.314 0.076", "H -1.539 3.295 2.674", "H 0.607 3.709 1.459", "H -1.528 3.460 0.183", "H -3.032 -0.287 -0.495", "H -3.541 0.062 1.926", "H -2.392 -2.022 1.186", "H 1.986 1.030 -2.137", "H -0.486 -1.632 -3.289", "H -0.287 -1.807 -1.616", "H -0.754 -0.292 -2.297", "H 0.805 -0.872 -2.490", "H -0.148 1.860 -2.235", "H -1.570 2.028 -1.652", "H -0.356 -2.857 0.549", "H 1.045 -2.553 -0.065", "H 2.716 -1.204 0.749", "H 2.569 -1.101 -0.794"], "saddle 1": ["Ge -0.543 2.408 -1.021", "Si -1.408 0.456 0.053", "Ge -3.665 0.522 0.840", "Ge -1.841 -0.753 -2.080", "F -0.978 1.322 1.832", "F 1.821 -1.198 2.956", "N 1.483 -2.656 0.731", "O 1.474 1.046 2.339", "O 1.996 -0.929 -1.496", "O 2.760 1.242 0.040", "H 0.171 3.414 -0.088", "H -1.705 3.172 -1.705", "H 0.453 2.047 -2.150", "H -0.486 -0.600 0.537", "H -4.697 0.133 -0.247", "H -3.874 -0.454 2.023", "H -4.058 1.929 1.351", "H -2.506 -2.160 -1.932", "H -0.539 -1.075 -2.898", "H -2.740 -0.040 -3.139", "H 1.637 -0.046 2.654", "H 0.508 -2.971 0.677", "H 2.096 -3.477 0.730", "H 1.693 -2.060 -0.098", "H 1.623 -2.103 1.618", "H 0.483 1.179 2.156", "H 1.946 1.164 1.457", "H 2.688 -1.225 -2.109", "H 1.188 -0.866 -2.037", "H 2.559 2.062 -0.435", "H 2.463 0.516 -0.558"], "intermediate 1": ["Ge -2.247 -0.417 -3.082", "Si -1.004 0.148 -1.119", "Ge -1.707 2.059 0.142", "Ge -2.446 -1.380 0.330", "F 0.178 1.202 -2.115", "F 3.676 -0.236 -0.844", "N 2.269 -2.061 0.667", "O 1.615 1.910 1.757", "O 0.634 -0.580 2.462", "O 2.371 1.727 -0.791", "H -1.842 0.345 -4.370", "H -2.123 -1.928 -3.404", "H -3.754 -0.148 -2.855", "H 0.171 -0.665 -0.710", "H -1.637 1.810 1.669", "H -3.193 2.366 -0.170", "H -0.913 3.361 -0.135", "H -2.451 -2.902 -0.048", "H -3.972 -1.082 0.525", "H -1.958 -1.441 1.828", "H 3.074 0.681 -0.831", "H 1.678 -1.539 1.353", "H 2.826 -1.388 0.093", "H 2.899 -2.697 1.166", "H 1.660 -2.609 0.049", "H 1.199 1.057 2.026", "H 0.930 2.582 1.900", "H 0.757 -0.785 3.403", "H -0.301 -0.789 2.277", "H 2.061 1.834 0.155", "H 1.548 1.564 -1.327"], "held point 1": ["Ge -1.451 0.027 -2.858", "Si -0.558 1.130 -0.926", "Ge -2.155 1.805 0.724", "Ge -1.923 -2.200 0.593", "F 0.143 2.544 -1.461", "F 3.336 -0.698 -0.143", "N 1.285 -2.362 -0.897", "O 2.581 0.702 1.597", "O 0.380 -0.500 2.517", "O 1.999 3.190 0.682", "H -2.981 -0.107 -2.767", "H -1.106 0.856 -4.115", "H -0.838 -1.378 -3.018", "H 0.586 0.389 -0.361", "H -2.695 3.200 0.337", "H -1.511 1.909 2.121", "H -3.341 0.829 0.792", "H -3.078 -1.964 -0.474", "H -2.866 -2.118 1.874", "H -1.932 -3.795 0.485", "H 2.990 -0.031 0.655", "H 2.066 -1.732 -0.600", "H 0.429 -2.179 -0.322", "H 1.055 -2.186 -1.883", "H 1.564 -3.343 -0.787", "H 2.351 1.604 1.245", "H 1.732 0.296 1.936", "H -0.155 -0.947 1.815", "H -0.228 0.159 2.889", "H 1.519 3.195 -0.165", "H 2.804 3.704 0.516"], "intermediate 2": ["Ge -2.933 0.720 -2.730", "Si -0.940 0.483 -1.428", "Ge 0.200 -1.613 -1.608", "Ge -2.688 -1.297 1.077", "F 0.144 1.547 -2.186", "F 3.659 0.292 -0.268", "N 2.427 -1.377 1.597", "O 0.962 2.400 1.804", "O 0.114 -0.105 2.583", "O 2.273 2.217 -0.504", "H -4.071 1.337 -1.892", "H -2.690 1.632 -3.955", "H -3.401 -0.656 -3.242", "H -0.983 1.098 -0.086", "H -0.559 -2.524 -2.596", "H 0.282 -2.349 -0.258", "H 1.635 -1.417 -2.146", "H -3.140 -2.751 0.583", "H -2.310 -0.825 -0.442", "H -4.159 -0.670 0.980", "H 3.048 1.139 -0.390", "H 1.559 -0.921 1.969", "H 2.886 -0.759 0.896", "H 3.077 -1.563 2.368", "H 2.174 -2.265 1.149", "H 0.592 1.524 2.074", "H 0.195 2.989 1.737", "H -0.737 -0.476 2.218", "H 0.025 -0.179 3.547", "H 1.755 2.308 0.351", "H 1.603 2.061 -1.199"], "saddle 2": ["Ge 2.517 2.321 0.062", "Si 1.687 0.175 0.721", "Ge 1.079 -0.029 3.024", "Ge -0.835 -3.002 0.702", "F 2.989 -0.845 0.530", "F -2.404 0.183 -1.948", "N -0.475 -1.390 -2.749", "O -1.100 2.440 -1.601", "O -0.563 1.662 0.914", "O -2.348 -0.296 0.507", "H 1.923 2.757 -1.294", "H 2.169 3.402 1.105", "H 4.056 2.283 -0.089", "H 0.705 -0.380 -0.233", "H 1.229 1.337 3.727", "H -0.376 -0.500 3.202", "H 2.007 -1.035 3.742", "H 0.494 -3.052 1.554", "H -1.477 -4.373 1.157", "H -0.224 -3.490 -0.683", "H -2.424 -0.126 -0.503", "H -0.368 -2.145 -2.054", "H -1.275 -0.748 -2.453", "H -0.663 -1.801 -3.669", "H 0.401 -0.857 -2.792", "H -0.263 2.391 -2.088", "H -1.588 1.602 -1.824", "H -0.639 2.372 1.569", "H -0.731 2.078 0.024", "H -1.708 0.405 0.821", "H -1.797 -1.340 0.618"], "the products' complex": ["Ge -0.024 0.564 1.948", "Si -0.127 2.354 0.354", "Ge -1.678 2.379 -1.473", "Ge -3.670 -0.735 0.666", "F -1.090 3.387 1.372", "F 0.967 1.242 -0.788", "N 0.039 -1.220 -1.578", "O 1.529 -3.131 -0.193", "O 3.515 0.666 -0.248", "O 3.231 -1.589 1.274", "H -0.993 0.748 3.141", "H -0.340 -0.814 1.324", "H 1.397 0.443 2.556", "H 1.009 3.309 0.318", "H -1.099 3.181 -2.668", "H -1.979 0.966 -2.022", "H -3.040 3.028 -1.126", "H -5.170 -0.645 0.332", "H -3.478 -1.556 1.953", "H -2.939 -1.431 -0.496", "H 2.721 -1.277 2.038", "H -3.101 0.677 0.864", "H 0.089 -1.337 -2.595", "H 0.401 -0.278 -1.315", "H 0.605 -1.966 -1.102", "H 2.072 -3.719 -0.740", "H 2.176 -2.605 0.345", "H -0.941 -1.291 -1.283", "H 2.590 0.912 -0.488", "H 3.366 -0.776 0.723", "H 3.965 0.515 -1.092"], "saddle 3": ["Ge 0.459 2.080 1.539", "Si 1.719 0.165 2.230", "Ge 2.297 -1.515 0.627", "Ge -1.716 -1.671 2.462", "F 3.167 0.766 2.762", "F 0.427 0.427 -1.329", "N 1.649 -0.957 -3.139", "O -1.087 2.449 -2.038", "O -3.275 1.198 -0.982", "O -1.588 -0.825 -0.521", "H 1.178 2.828 0.403", "H -0.967 1.715 1.107", "H 0.368 3.037 2.752", "H 1.112 -0.451 3.437", "H 3.167 -2.575 1.341", "H 1.068 -2.219 0.035", "H 3.140 -0.906 -0.510", "H -1.759 -0.605 3.625", "H -3.044 -2.461 2.805", "H -0.667 -2.675 3.082", "H -0.723 -0.353 -0.793", "H 1.135 -0.921 -4.026", "H 2.596 -0.591 -3.287", "H 1.718 -1.933 -2.832", "H 1.142 -0.375 -2.390", "H -1.107 2.490 -3.005", "H -0.455 1.714 -1.818", "H -2.556 1.755 -1.377", "H -3.529 1.654 -0.165", "H -2.301 -0.129 -0.633", "H -1.568 -1.113 0.639"]}, "run_times": ["search by a learned potential (OrbMol-v2) plus a model of solvation (31 atoms): 570 s on 32 vCPUs (Intel Xeon).", "convergence of saddles, with the descents to their ends, by B3LYP-D4 in C-PCM water, in PySCF, 5 runs (31 atoms): 969 to 1,691 s each on 16 vCPUs (AMD EPYC, Intel Xeon).", "relaxation of the lowest candidates by B3LYP-D4 in C-PCM water, in PySCF, 4 runs (31 atoms): 677 to 1,223 s each on 16 vCPUs (AMD EPYC, Intel Xeon).", "vibrations by B3LYP-D4 in C-PCM water, in PySCF, 8 runs (31 atoms): 1,001 to 1,607 s each on 32 vCPUs (AMD EPYC, Intel Xeon).", "search by a learned potential (OrbMol-v2) plus a model of solvation, 3 runs (11 to 17 atoms): 18 to 483 s each on 16 vCPUs (AMD EPYC, Intel Xeon).", "relaxation of the lowest candidates by B3LYP-D4 in C-PCM water, in PySCF, 5 runs (2 to 17 atoms): 12 to 150 s each on 4 vCPUs (AMD EPYC).", "vibrations by B3LYP-D4 in C-PCM water, in PySCF, 2 runs (14 to 17 atoms): 161 to 179 s each on 16 vCPUs (AMD EPYC).", "search by a learned potential (OrbMol-v2) plus a model of solvation, 2 runs (2 to 5 atoms): 11 to 15 s each on 4 vCPUs (AMD EPYC).", "vibrations by B3LYP-D4 in C-PCM water, in PySCF, 3 runs (2 to 11 atoms): 7 to 245 s each on 4 vCPUs (AMD EPYC).", "def2-TZVPD single points in PySCF, in four functionals in SMD water, and in ωB97M-V also in C-PCM and a vacuum, 8 runs (31 atoms): 687 to 1,221 s each on 8 vCPUs (AMD EPYC, Intel Xeon).", "def2-TZVPD single points in PySCF, in four functionals in SMD water, and in ωB97M-V also in C-PCM and a vacuum, 5 runs (2 to 17 atoms): 11 to 179 s each on 4 vCPUs (AMD EPYC)."]}